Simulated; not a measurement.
{"formula": "PtAuAl4", "space_group": "P4/mmm", "property": "plasma frequency and Fermi velocity", "method": {"name": "r²SCAN", "program": "The DFT code and BoltzTraP2 26.3.1", "known_error": "In our tests on 28 metals, its plasma frequencies missed the measured ones by 13% in the median and were mostly too high, most of all in the magnets Fe and FeSn, at 1.7 and 2.6 times the measured."}, "notes": ["BoltzTraP2 interpolated the bands from 1152 irreducible k-points. The sums over the Fermi surface are at 300 K, without spin–orbit coupling. The plasma frequency is Drude's, unscreened. All electrons are taken to have one mean free path λ, which isn't calculated. Correlations that make electrons heavier are left out."], "values": {"plasma_frequency_eV": 7.63, "rms_fermi_velocity_1e5_m_per_s": 10.7, "resistivity_times_mean_free_path_1e-16_ohm_m2": 9.43, "lowest_plasma_frequency_eV": 7.38, "highest_plasma_frequency_eV": 7.75, "resistivity_times_mean_free_path_along_best_axis_1e-16_ohm_m2": 9.16, "resistivity_times_mean_free_path_along_worst_axis_1e-16_ohm_m2": 10.0}, "structure": {"cell": {"a": 4.2, "c": 6.004}, "sites": [["Pt", "1a", 0, 0, 0], ["Au", "1d", 0.5, 0.5, 0.5], ["Al", "4i", 0, 0.5, 0.2407]], "relaxed_in": "r²SCAN", "starting_structure": "a calculated one from the Alexandria database"}, "ground_state": {"method": "r²SCAN", "program": "dft", "energy_above_hull_meV_per_atom": 0, "magnetic_order": "none"}, "notes_on_the_results": {"notes": ["The plasma frequency is 7.75 eV in the ab plane and 7.38 along c, with a root mean square of 7.63. On their own k-mesh, these sums have 0.35 states per eV and atom at the Fermi level.", "The resistivity times λ is 9.16 × 10⁻¹⁶ Ω m² in the ab plane and 10.0 along c, with a harmonic mean of 9.43."]}, "run_times": {"this_property": ["r²SCAN single point with band energies, 5 runs (6 atoms, 400 k-points): from 6 s (bands at 189 k-points) to 11 s (bands at 320 k-points) on 4 vCPUs (AMD EPYC), summing to 42 s.", "r²SCAN single point with band energies, 2 runs (6 atoms, 400 k-points): 8 s (bands at 450 k-points) and 12 s (bands at 1,152 k-points) on 16 vCPUs (AMD EPYC).", "BoltzTraP2, band interpolation and Boltzmann transport, 4 runs (6 atoms): from 9 s (4 bands, 75 irreducible k-points) to 24 s (5 bands, 1,152 irreducible k-points) on 4 vCPUs, summing to 56 s.", "Together these used 12 vCPU-minutes."]}}